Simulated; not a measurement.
{"material": "Pbca HfO₂(011) on P-6m2 WN(0001)", "what": "A dielectric film's permittivity, and the inverse capacitance of its ideal interface, calculated in r²SCAN+rVV10", "check_against_measurements": "The interface capacitance from this method failed its check against measurements, so it is only an ideal, abrupt interface's and shouldn't be taken for a real device's. On six measured capacitors it did worse than guessing, being about 60 m²/F too low for two of amorphous Al₂O₃, for which sapphire stood in, and from 7 too low to 9 too high for the others. The permittivities were far better than guessing, but also missed the bars that were set beforehand: the static one through a few crystals with soft modes, and the electronic one narrowly.", "cell": {"method": "Both lattices are from r²SCAN+rVV10 in VASP, and the electrode is strained to fit the film. This is the pair's smallest fit, whose faces needn't be those that would grow. The learned potential PET-MAD, with D3's dispersion, relaxed 32 placings and chose the endings and how the two lie. r²SCAN+rVV10 in our DFT code then relaxed the stack to 0.01 eV/Å, within any symmetry that it nearly had, and with the electrode's last 3 Å held where that potential left it. The DFT runs have no spin. It wasn't searched for unstable modes, and nothing tests whether the two would react.", "film": {"bulk_lattice_lengths_A": [5.037, 9.968, 5.214], "atoms": 120, "thickness_between_outer_atoms_A": 22.9, "plane_at_the_interface_before_relaxing": "2 O and 2 Hf"}, "electrode": {"bulk_lattice_lengths_A": [2.845, 2.845, 2.888], "atoms": 64, "thickness_between_outer_atoms_A": 10.0, "plane_at_the_interface_before_relaxing": "8 W", "strain_in_the_plane": "+2.2% and −1.1%"}, "shortest_distance_across": "2.04 Å, from the electrode's W to the film's O"}, "definitions": "The permittivity is along the film's normal. For a film of thickness t, 1/C per area is t/(ε ε₀) plus this one interface's inverse capacitance, and a capacitor's other interface adds its own. t counts from where the film would begin if all its atoms had the density of its middle, and each Å by which that plane is moved into the film adds 11.29/ε m²/F. A negative value only means that the film acts thinner than t. The added oxide thickness is the same quantity in Å of SiO₂. The electrode's imperfect screening is included. A small part of that, the Fermi level's rise within its bands, was worked out from its levels outside the program. Here t counts from 1.07 Å above the electrode's highest atom. Our DFT code's own output counts t from the input's dielectric_boundary, midway between the two sides, and lacks that small part, so it prints another value.", "with_relaxed_ions": {"method": "r²SCAN+rVV10, on 5×3 k-points with 0.15 eV of Gaussian smearing. A charged sheet over the film draws in 3×10¹² electrons per cm², and the values come from a straight line through the potential's change in the film. The ions relax in its field, at 0 K, with the film free along its normal and in shear but clamped in its plane. Constant forces cancel those that the first relaxation left.", "program": "Our DFT code (PAW, 500 eV)", "known_error": "The permittivity was a median of 4% from measurements at room temperature, on 39 crystals, but four of the five measured above 30 came out 18 to 110% too high. The inverse capacitance failed its check, and in trials on about 40 stacks a thicker film, a tighter relaxation or an electrode's finer k-mesh moved it by up to 0.8 m²/F, but for one that then fell into another structure.", "warnings": ["Some of these results are doubtful; see the notes after them."], "errors_from_the_lines_bend_and_any_leak_alone": {"permittivity": 0.2, "inverse_capacitance_m2_per_F": 0.07}, "static_permittivity": 20.0, "inverse_interface_capacitance_m2_per_F": 0.0, "added_oxide_thickness_A": 0.0, "notes_on_the_results": {"warnings": ["The gate stack's results may be inaccurate because the permittivity varies by 1.1% near the middle of the film. Use a thicker film of one material."]}}, "with_frozen_ions": {"method": "r²SCAN+rVV10, on 5×3 k-points with 0.15 eV of Gaussian smearing. A charged sheet over the film draws in 3×10¹² electrons per cm², and the values come from a straight line through the potential's change in the film. The ions are frozen.", "program": "Our DFT code (PAW, 500 eV)", "known_error": "The permittivity was 5% too high on average, against 36 measured crystals. This inverse capacitance wasn't compared with measurements. A k-mesh twice as fine moved it by up to 0.3 m²/F on ten electrodes. VASP repeated it within 0.5 on five of the six stacks that had a value in both codes.", "errors_from_the_lines_bend_and_any_leak_alone": {"permittivity": 0.02, "inverse_capacitance_m2_per_F": 0.1}, "electronic_permittivity": 4.8, "inverse_interface_capacitance_m2_per_F": -1.4, "added_oxide_thickness_A": -0.5}, "bulk_crystal": {"method": "The dielectric response of the film's bulk crystal in r²SCAN+rVV10, along the film's normal, at 0 K and in a fixed cell", "program": "our DFT code", "known_error": "Against measurements, the electronic value was 5% too high on average (41 crystals). The static one was a median of 5% off (43), but up to 60% too high where a mode is soft, and over three times too high in rutile.", "pressure_at_this_lattice_GPa": 1.1, "static_permittivity": 19.6, "electronic_permittivity": 4.79}, "structure": {"about": "As relaxed above. The first 120 atoms are the film's.", "cell_in_the_plane_A": [[5.037, 0.0], [0.0, 11.249]], "symbols": "Hf O Hf O O O O O O Hf O Hf Hf O Hf O O O O O O Hf O Hf Hf O Hf O O O O O O Hf O Hf Hf O Hf O O O O O O Hf O Hf Hf O Hf O O O O O O Hf O Hf Hf O Hf O O O O O O Hf O Hf Hf O Hf O O O O O O Hf O Hf Hf O Hf O O O O O O Hf O Hf Hf O Hf O O O O O O Hf O Hf Hf O Hf O O O O O O Hf O Hf N W N W N W N W N W N W N W N W N W N W N W N W N W N W N W N W N W N W N W N W N W N W N W N W N W N W N W N W N W N W N W N W", "positions_A": "4.25 1.81 39.19; 0.50 3.07 39.98; 1.35 7.37 39.29; 2.37 8.96 39.85; 2.53 5.70 39.20; 0.06 5.70 39.09; 2.65 0.45 38.88; 0.10 0.00 39.05; 4.62 8.07 38.62; 3.65 9.87 38.59; 3.03 3.10 38.28; 1.26 4.19 38.50; 3.82 6.25 37.62; 2.04 7.48 37.45; 1.31 0.40 37.30; 0.32 2.24 37.50; -0.02 10.06 36.84; 2.52 9.98 36.82; 0.03 4.71 36.75; 2.52 4.85 36.57; 3.07 1.18 36.31; 3.71 3.13 36.25; 4.45 7.40 35.97; 1.18 8.54 35.91; 3.79 10.79 35.21; 0.62 0.59 35.23; 1.19 4.97 34.91; 1.85 6.89 34.79; 2.44 3.25 34.59; 4.97 3.17 34.52; 2.48 9.29 34.38; 4.99 9.22 34.25; 4.35 5.55 34.05; 3.73 7.49 33.98; 3.15 0.68 33.65; 1.24 1.70 33.66; 3.71 3.91 32.90; 1.82 4.96 32.89; 1.26 9.37 32.57; 0.62 0.05 32.51; -0.02 7.65 32.28; 2.51 7.60 32.17; -0.02 2.45 32.07; 2.50 2.39 31.95; 3.15 9.99 31.73; 3.77 0.68 31.65; 4.34 5.08 31.36; 1.20 6.12 31.34; 3.77 8.33 30.59; 0.63 9.38 30.56; 1.20 2.54 30.26; 1.83 4.47 30.19; 2.47 0.82 29.96; 4.99 0.76 29.85; 2.47 6.86 29.75; 4.99 6.80 29.64; 4.35 3.15 29.41; 3.72 5.08 29.34; 3.15 9.50 29.04; 1.25 10.54 29.01; 3.72 1.49 28.27; 1.83 2.54 28.25; 1.25 6.95 27.96; 0.62 8.89 27.87; -0.02 5.23 27.65; 2.50 5.18 27.55; -0.02 0.03 27.42; 2.50 11.22 27.32; 3.14 7.57 27.11; 3.77 9.50 27.02; 4.35 2.65 26.72; 1.20 3.70 26.71; 3.77 5.91 25.97; 0.63 6.96 25.95; 1.20 0.12 25.62; 1.82 2.05 25.55; 2.48 9.66 25.33; 4.99 9.60 25.21; 2.47 4.43 25.15; 4.99 4.38 25.01; 4.34 0.73 24.75; 3.71 2.67 24.70; 3.15 7.10 24.44; 1.26 8.13 24.40; 3.72 10.34 23.61; 1.81 0.10 23.58; 1.25 4.52 23.33; 0.64 6.49 23.27; -0.01 2.78 23.03; 2.49 2.73 22.89; -0.02 8.86 22.78; 2.51 8.79 22.69; 3.15 5.13 22.59; 3.79 7.04 22.44; 4.34 0.15 21.98; 1.18 1.26 22.02; 3.78 3.50 21.36; 0.57 4.63 21.39; 1.22 8.92 21.04; 1.84 10.86 20.83; 2.49 7.22 20.76; 4.96 7.27 20.60; 2.44 2.04 20.44; 4.97 1.96 20.40; 4.50 9.70 19.66; 3.65 0.38 19.92; 3.08 4.72 19.96; 1.26 5.76 19.75; 3.65 7.83 18.98; 1.85 8.80 19.04; 1.21 2.20 18.63; 0.54 4.06 18.90; 4.83 0.81 18.15; 2.39 0.28 18.17; 0.02 6.54 18.16; 2.50 6.20 18.03; 2.86 2.94 17.85; 3.88 4.68 17.97; 4.06 8.63 17.07; 0.87 10.23 18.00; 1.60 9.92 6.00; 4.98 9.92 7.12; 1.64 9.91 8.66; 5.01 9.92 10.02; 1.61 9.91 11.46; 4.95 9.93 12.84; 1.59 10.01 14.32; 4.95 9.88 15.58; 1.60 1.48 6.00; 4.98 1.48 7.12; 1.64 1.48 8.66; 5.00 1.48 10.04; 1.62 1.48 11.44; 4.97 1.48 12.93; 1.57 1.51 14.37; 4.98 1.39 15.85; 4.12 0.07 6.00; 2.47 0.07 7.12; 4.16 0.07 8.66; 2.49 0.07 10.03; 4.13 0.08 11.43; 2.44 0.11 12.90; 4.07 0.12 14.31; 2.47 0.18 15.81; 1.60 4.29 6.00; 4.98 4.29 7.12; 1.64 4.29 8.66; 5.00 4.29 10.03; 1.59 4.30 11.46; 4.99 4.29 12.92; 1.76 4.32 14.27; 0.02 4.25 15.55; 4.12 2.89 6.00; 2.47 2.88 7.12; 4.16 2.88 8.66; 2.49 2.89 10.04; 4.15 2.90 11.46; 2.48 2.87 12.89; 4.07 2.81 14.33; 2.53 2.94 15.84; 1.60 7.11 6.00; 4.98 7.10 7.12; 1.64 7.10 8.66; 5.01 7.10 10.05; 1.64 7.12 11.47; 4.99 7.09 12.92; 1.49 7.13 14.41; 0.01 6.95 15.99; 4.12 5.70 6.00; 2.47 5.70 7.12; 4.16 5.70 8.66; 2.49 5.70 10.03; 4.15 5.68 11.47; 2.50 5.73 12.87; 4.12 5.81 14.38; 2.44 5.77 15.76; 4.12 8.51 6.00; 2.47 8.51 7.12; 4.16 8.51 8.66; 2.48 8.51 10.03; 4.12 8.52 11.40; 2.44 8.51 12.93; 4.11 8.50 14.14; 2.42 8.61 15.66"}, "run_times": ["structure search with the learned potential PET-MAD and D3 (184 atoms): 426 s on 16 vCPUs (AMD EPYC).", "r²SCAN+rVV10 relaxation of the stack in our DFT code (184 atoms): 1,117 s on 32 vCPUs (AMD EPYC).", "r²SCAN+rVV10 gating of the stack with frozen ions in our DFT code (184 atoms): 1,158 s on 32 vCPUs (AMD EPYC).", "r²SCAN+rVV10 gating of the stack with relaxed ions in our DFT code (184 atoms): 5,842 s on 60 vCPUs (Intel Xeon).", "r²SCAN+rVV10 dielectric response of the bulk crystal in our DFT code (24 atoms): 160 s on 16 vCPUs (AMD EPYC)."]}